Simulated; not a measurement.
{"series": "Responses to fields and strains: Fluorite oxides with 2 uncompensated anion vacancies, in a cell of 32 formula units, as a (111) film at -2% strain", "what_changes": "the host", "about": "These values are gathered from the members' own records, and the series may have further members that aren't given here. A pair of members is compared in the methods that have both. The methods disagree on it if two put it in opposite orders, each by more than any stated margin, and it's otherwise too close to tell if one is within that margin. Signs are counted likewise. A percentage is null where the mean size is within the margin. Agreement between methods doesn't show that they're right.", "quantities": [{"quantity": "the polar phase's static permittivity normal to the film", "methods_and_checks": ["DFT, for one domain at 0 K, from structures that the learned potential PET-MAD proposed. Each functional has its own relaxations. Against measurements, the static permittivity of stress-free cells in r²SCAN+rVV10 had errors of −31 to +145% (8 values) in HfO2 and its alloys and −11 to +27% (6 values) in ZrO2 and its alloys."], "members": [{"member": "Hf0.5Zr0.5O2", "r²SCAN+rVV10": 23.0, "r²SCAN": 23.7, "PBEsol": 24.3, "LDA": 22.8}, {"member": "HfO2", "r²SCAN+rVV10": 21.4, "r²SCAN": 22.0, "PBEsol": 22.8, "LDA": 21.6}, {"member": "ZrO2", "r²SCAN+rVV10": 25.2, "r²SCAN": 25.9, "PBEsol": 26.4, "LDA": 24.8}], "agreement": {"margin": 0.2, "all methods": {"on_each_member's_sign": {"agree": 3, "disagree": 0}, "on_each_pair's_order": {"agree": 3, "disagree": 0}}, "r²SCAN against r²SCAN+rVV10": {"on_each_member's_sign": {"agree": 3, "disagree": 0}, "on_each_pair's_order": {"agree": 3, "disagree": 0}, "mean_difference": 0.667, "mean_absolute_difference_as_percent_of_the_mean_size": 2.9, "mean_absolute_difference_in_changes_between_members_as_percent_of_their_mean_size": 2.6}, "PBEsol against r²SCAN+rVV10": {"on_each_member's_sign": {"agree": 3, "disagree": 0}, "on_each_pair's_order": {"agree": 3, "disagree": 0}, "mean_difference": 1.3, "mean_absolute_difference_as_percent_of_the_mean_size": 5.6, "mean_absolute_difference_in_changes_between_members_as_percent_of_their_mean_size": 5.3}, "LDA against r²SCAN+rVV10": {"on_each_member's_sign": {"agree": 3, "disagree": 0}, "on_each_pair's_order": {"agree": 3, "disagree": 0}, "mean_difference": -0.133, "mean_absolute_difference_as_percent_of_the_mean_size": 1.1, "mean_absolute_difference_in_changes_between_members_as_percent_of_their_mean_size": 15.8}}}, {"quantity": "the polar phase's e33, in C/m²", "methods_and_checks": ["DFT, for one domain at 0 K, from structures that the learned potential PET-MAD proposed. Each functional has its own relaxations. Signs are for an axis along the polarisation, as counted from the fluorite structure. This quantity wasn't checked against measurements in HfO2 or ZrO2."], "members": [{"member": "Hf0.5Zr0.5O2", "r²SCAN+rVV10": -2.4, "r²SCAN": -2.12, "PBEsol": -2.27, "LDA": -2.59}, {"member": "HfO2", "r²SCAN+rVV10": -2.08, "r²SCAN": -1.84, "PBEsol": -2.0, "LDA": -2.26}, {"member": "ZrO2", "r²SCAN+rVV10": -2.7, "r²SCAN": -2.36, "PBEsol": -2.54, "LDA": -2.94}], "agreement": {"margin": 0.015, "all methods": {"on_each_member's_sign": {"agree": 3, "disagree": 0}, "on_each_pair's_order": {"agree": 3, "disagree": 0}}, "r²SCAN against r²SCAN+rVV10": {"on_each_member's_sign": {"agree": 3, "disagree": 0}, "on_each_pair's_order": {"agree": 3, "disagree": 0}, "mean_difference": 0.287, "mean_absolute_difference_as_percent_of_the_mean_size": 12.0, "mean_absolute_difference_in_changes_between_members_as_percent_of_their_mean_size": 16.1}, "PBEsol against r²SCAN+rVV10": {"on_each_member's_sign": {"agree": 3, "disagree": 0}, "on_each_pair's_order": {"agree": 3, "disagree": 0}, "mean_difference": 0.123, "mean_absolute_difference_as_percent_of_the_mean_size": 5.2, "mean_absolute_difference_in_changes_between_members_as_percent_of_their_mean_size": 12.9}, "LDA against r²SCAN+rVV10": {"on_each_member's_sign": {"agree": 3, "disagree": 0}, "on_each_pair's_order": {"agree": 3, "disagree": 0}, "mean_difference": -0.203, "mean_absolute_difference_as_percent_of_the_mean_size": 8.5, "mean_absolute_difference_in_changes_between_members_as_percent_of_their_mean_size": 9.7}}}, {"quantity": "the polar phase's d33 with its plane clamped, in pm/V", "methods_and_checks": ["DFT, for one domain at 0 K, from structures that the learned potential PET-MAD proposed. Each functional has its own relaxations. Signs are for an axis along the polarisation, as counted from the fluorite structure. This quantity wasn't checked against measurements in HfO2 or ZrO2."], "members": [{"member": "Hf0.5Zr0.5O2", "r²SCAN+rVV10": -3.81, "r²SCAN": -3.95, "PBEsol": -3.65, "LDA": -3.48}, {"member": "HfO2", "r²SCAN+rVV10": -2.41, "r²SCAN": -2.5, "PBEsol": -2.42, "LDA": -2.23}, {"member": "ZrO2", "r²SCAN+rVV10": -3.39, "r²SCAN": -3.41, "PBEsol": -3.26, "LDA": -3.25}], "agreement": {"margin": 0.05, "all methods": {"on_each_member's_sign": {"agree": 3, "disagree": 0}, "on_each_pair's_order": {"agree": 3, "disagree": 0}}, "r²SCAN against r²SCAN+rVV10": {"on_each_member's_sign": {"agree": 3, "disagree": 0}, "on_each_pair's_order": {"agree": 3, "disagree": 0}, "mean_difference": -0.0833, "mean_absolute_difference_as_percent_of_the_mean_size": 2.6, "mean_absolute_difference_in_changes_between_members_as_percent_of_their_mean_size": 8.6}, "PBEsol against r²SCAN+rVV10": {"on_each_member's_sign": {"agree": 3, "disagree": 0}, "on_each_pair's_order": {"agree": 3, "disagree": 0}, "mean_difference": 0.0933, "mean_absolute_difference_as_percent_of_the_mean_size": 3.1, "mean_absolute_difference_in_changes_between_members_as_percent_of_their_mean_size": 12.1}, "LDA against r²SCAN+rVV10": {"on_each_member's_sign": {"agree": 3, "disagree": 0}, "on_each_pair's_order": {"agree": 3, "disagree": 0}, "mean_difference": 0.217, "mean_absolute_difference_as_percent_of_the_mean_size": 6.8, "mean_absolute_difference_in_changes_between_members_as_percent_of_their_mean_size": 13.6}}}, {"quantity": "the tetragonal phase's static permittivity normal to the film, with its fourfold axis at about 55° to the film's normal", "methods_and_checks": ["DFT, for one domain at 0 K, from structures that the learned potential PET-MAD proposed. Each functional has its own relaxations. Against measurements, the static permittivity of stress-free cells in r²SCAN+rVV10 had errors of −31 to +145% (8 values) in HfO2 and its alloys and −11 to +27% (6 values) in ZrO2 and its alloys."], "members": [{"member": "Hf0.5Zr0.5O2", "note": "In r²SCAN+rVV10, r²SCAN and PBEsol the tetragonal cell has distorted with the cell's own period, and only 4 to 75% of the Hf and Zr that could have eight bonds keep them. That can halve its permittivity. The other methods are in a less distorted form. The tetragonal phase's ions don't respond linearly to fields of ±1 MV/cm in r²SCAN+rVV10, so its linear values may hold only for much smaller ones. The tetragonal phase's atoms moved further after its cell was relaxed, which leaves a stress of 1.1 GPa in r²SCAN+rVV10 and 1.7 GPa in PBEsol.", "r²SCAN+rVV10": 52.7, "r²SCAN": 23.9, "PBEsol": 45.0, "LDA": 95.2}, {"member": "HfO2", "note": "In every method the tetragonal cell has distorted with the cell's own period, and only 0% of the Hf and Zr that could have eight bonds keep them. That can halve its permittivity.", "r²SCAN+rVV10": 18.5, "r²SCAN": 18.4, "PBEsol": 18.9, "LDA": 19.2}, {"member": "ZrO2", "r²SCAN+rVV10": 36.5, "PBEsol": 38.9, "LDA": 38.9}], "agreement": {"margin": 0.4, "all methods": {"on_each_member's_sign": {"agree": 3, "disagree": 0}, "on_each_pair's_order": {"agree": 3, "disagree": 0}}, "PBEsol against r²SCAN+rVV10": {"on_each_member's_sign": {"agree": 3, "disagree": 0}, "on_each_pair's_order": {"agree": 3, "disagree": 0}, "mean_difference": -1.63, "mean_absolute_difference_as_percent_of_the_mean_size": 9.7, "mean_absolute_difference_in_changes_between_members_as_percent_of_their_mean_size": 29.5}, "LDA against r²SCAN+rVV10": {"on_each_member's_sign": {"agree": 3, "disagree": 0}, "on_each_pair's_order": {"agree": 3, "disagree": 0}, "mean_difference": 15.2, "mean_absolute_difference_as_percent_of_the_mean_size": 42.3, "mean_absolute_difference_in_changes_between_members_as_percent_of_their_mean_size": 122.2}, "r²SCAN against r²SCAN+rVV10": {"on_each_member's_sign": {"agree": 2, "disagree": 0}, "on_each_pair's_order": {"agree": 1, "disagree": 0}, "mean_difference": -14.5, "mean_absolute_difference_as_percent_of_the_mean_size": 40.6, "mean_absolute_difference_in_changes_between_members_as_percent_of_their_mean_size": 83.9}}}]}